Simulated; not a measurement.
{"formula": "K2CrO4", "space_group": "Pnma", "property": "the optical frequencies, with the atoms that move in each", "method": {"name": "lattice dynamics at Γ, starting from the crystal as relaxed in r²SCAN+D4", "program": "our DFT code", "run_in": "r²SCAN+D4", "as_run": ["Our DFT code calculated the vibrations at Γ from displacements in r²SCAN+D4, for the relaxed crystal."], "in_general": "The harmonic frequencies at the zone centre of the primitive cell are calculated in the ground state's own method and magnetic order, for a metal or an insulator. They leave out the longitudinal shift, anharmonicity and the rest of the zone, so they can't show that a crystal is stable. Against 15 or more crystals' measurements, r²SCAN's and HSE06's highest frequency was typically 2 or 3% off, more if soft. Our DFT code gives the force constants, or VASP the forces on displaced atoms, from which our own scripts take them. The scripts impose the crystal's symmetry and the acoustic sum rule, and find the modes."}, "notes": ["Our DFT code calculated the vibrations at Γ from displacements in r²SCAN+D4, for the relaxed crystal."], "values": {"lowest_optical_vibration_at_Γ_in_cm⁻¹": 33, "highest_vibration_at_Γ_without_the_longitudinal_shift_in_cm⁻¹": 980}, "structure": {"cell": {"a": 7.608, "b": 5.817, "c": 10.301}, "sites": [["K", "4c", 0.0148, 0.25, 0.1977], ["K", "4c", 0.3367, 0.25, 0.9134], ["Cr", "4c", 0.2705, 0.25, 0.5774], ["O", "4c", 0.2021, 0.25, 0.4259], ["O", "4c", 0.4854, 0.25, 0.5831], ["O", "8d", 0.1934, 0.0201, 0.6498]], "relaxed_in": "r²SCAN+D4", "starting_structure": "a measured one from the Crystallography Open Database"}, "notes_on_the_results": {"notes": ["Optical vibrations at Γ in cm⁻¹, each with the element that has the largest share of its kinetic energy: 33 (56% O), 36 (56% O), 51 (78% O), 55 (55% O), 60 (91% O), 61 (38% K), 65 (68% O), 71 (60% O), 72 (56% K), 83 (59% O), 88 (79% K), 89 (40% O), 90 (35% O), 96 (80% O), 96 (78% K), 98 (45% O), 98 (77% K), 100 (62% K), 110 (65% K), 112 (80% O), 116 (70% K), 116 (41% O), 116 (71% K), 117 (90% O), 117 (51% O), 123 (67% K), 124 (84% K), 125 (53% O), 125 (66% O), 128 (72% O), 137 (54% K), 140 (91% K), 144 (61% K), 145 (51% K), 149 (62% K), 149 (67% K), 149 (76% K), 150 (55% K), 162 (73% K), 164 (80% K), 168 (88% K), 173 (66% K), 180 (62% K), 186 (79% K), 186 (88% K), 352 (100% O), 355 (99% O), 358 (100% O), 359 (99% O), 360 (100% O), 363 (100% O), 364 (99% O), 370 (100% O), 397 (76% O), 400 (76% O), 401 (75% O), 402 (77% O), 403 (78% O), 404 (78% O), 405 (77% O), 410 (78% O), 415 (78% O), 418 (80% O), 420 (81% O), 420 (78% O), 910 (76% O), 914 (92% O), 915 (98% O), 916 (98% O), 920 (90% O), 924 (66% O), 924 (66% O), 924 (66% O), 926 (66% O), 929 (74% O), 931 (69% O), 932 (68% O), 949 (66% O), 951 (68% O), 965 (67% O), 980 (69% O). In a polar crystal these are the transverse frequencies.", "Each element's frequency in cm⁻¹, if one of its atoms moved in every primitive cell, all in step, with the other atoms held, as a root mean square over sites and directions: K 130, Cr 579 and O 524. The root mean square of all the frequencies at Γ, with the three acoustic ones as zero, is 458 cm⁻¹."]}, "run_times": {"this_calculation": ["Our DFT code, r²SCAN+D4 finite-difference Γ-point phonons with their ground state (28 atoms, 24 k-points): 16 min on 16 vCPUs (AMD EPYC)."]}}